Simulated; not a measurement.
{"title": "A matched pair for the selective deposition of HfO₂: Hf(OiPr)₄, with SiMe₂(NMe₂)₂ as the inhibitor, on W(110) and on Si₃N₄", "precursor": "Hf(OiPr)₄ [tetraisopropoxohafnium]", "inhibitor": "SiMe₂(NMe₂)₂ [bis(dimethylamino)dimethylsilane]", "co-reactant": "H₂O [water]", "series": ["Selective deposition: each precursor, after SiMe₂(NMe₂)₂ [bis(dimethylamino)dimethylsilane], on two surfaces. The first is bare W(110), and the second is amorphous Si₃N₄ with 4.3 NH₂ and 4.3 NH per nm²", "Selective deposition: Hf(OiPr)₄ [tetraisopropoxohafnium], after each inhibitor, on two surfaces. The first is bare W(110), and the second is amorphous Si₃N₄ with 4.3 NH₂ and 4.3 NH per nm²"], "method": "Plane-wave PAW DFT, on periodic slabs. Learned potentials quenched any glass and proposed the poses and paths, and r²SCAN+rVV10 refined the lowest, so it gives the structures, bond lengths and charges. The other functionals' energies are single points on those structures, with hybrids only where the slab has a gap. A lower pose or path may exist, and only a few sorts of first reaction were searched. On a layer those were up to three sorts at what is left of the surface, and one attack on the inhibitor.", "known_errors": "Such calculations failed our test of whether they predict a measured selectivity. A kinetic rule, which we fixed beforehand, turned their energies into a call of growth on one surface, on the other, or with no selectivity. It was right for 22 of 50 published cases (44%), where always saying “no selectivity” is right for 25. Of the 25 selective cases it got 6 and had 3 backwards, and it called 9 of the other 25 selective. Where all the functionals agreed it was right for 19 of 38. On 24 further cases it got 11, as does that same guess. This tests the slabs, the energies and that rule together, and says nothing of any one energy's accuracy. The simpler comparisons of rates that are given here weren't tested themselves, and neither they nor the methods' agreement should be read as a forecast of whether or where a film grows. Each surface is one small, ideal patch, which is taken to stay as it is. A rate is that of the most reactive site that was found, however scarce, so a face with few such sites can seem as reactive as one with many. Steps, grain boundaries, dirt, later reactions, the precursor's decomposition in the gas and the growth of nuclei are left out, so a ratio of first steps' rates isn't a film's selectivity. This method's transition states missed our check against measurements: r²SCAN+rVV10 put 18 of 19, mostly of small molecules on silicon and metals, lower against the gas than experiments do, and was off by 0.38 eV on average (76% of their mean size, or 3.7 decades in a rate at 250 °C), and rev-vdW-DF2 by 0.30 eV (59%). A second check judged r²SCAN+rVV10's mean errors by pass marks that we fixed beforehand. Its measurements are mostly of small molecules, and its desorptions mostly of weakly bound ones, near 200 K. The 55 free-energy barriers to desorption from metals were 22% off, mostly too high, which passes, but is no better than guessing one value for all (rev-vdW-DF2 was 30% off, mostly too low, and misses). Without Au and Ag r²SCAN+rVV10's error is 32%, which would miss. The 31 on bare oxides and graphite were 18% off, which passes (rev-vdW-DF2 was 29% off, and misses). The 20 prefactors of desorption were 1.5 decades off, mostly too high, which only just passes, but is no better than guessing one value for all. The 16 free-energy barriers to a first reaction on metals were 26% off, mostly too low, which misses (rev-vdW-DF2 was 26% off, mostly too low, and misses). The 14 free-energy barriers to a layer's decomposition on metals were 51% off, mostly too high, which misses, and is no better than guessing one value for all (rev-vdW-DF2 was 50% off, and misses). The worst was four times too high, in a perfect layer that left its fragments no free site, and 3 more layers gave no value. The 10 chances that a precursor reacts at a collision were 4.2 decades off, too high in 8, which misses, and is no better than guessing one value for all (rev-vdW-DF2 was 4.0 decades off, too high in 8, and misses). About half of those references are our estimates from the dose that saturates a face, whereas the calculation is for its best site. The 12 chances that H₂ or CH₄ reacts at a collision with a metal were 1.6 decades off, too high in 12, which passes (rev-vdW-DF2 was 1.0 decades off, too high in 10, and passes). The 43 full layers' densities were 27% off, which misses. On metals the outcome was right for 42 of 43 molecules that react on heating, and 18 of 27 that leave whole, which misses. Another 5 of its slowest cases hadn't ended. No rate was checked for a precursor of Mo, Ru or Hf, on a native oxide, or for any precursor on a layer. The Si₃N₄ slab isn't in its lowest form. The values here count from the slab as it was prepared, unless they say otherwise.", "definitions": "Energies are electronic ones, in eV, with no zero-point term. A binding energy, a top and a reaction energy count from the surface and the molecule apart, and are negative where they lie lower. A reaction's top is its highest saddle, or what stands in for one, and its products may lie higher still. Its barrier is that top above the whole molecule's bound state, as it's given. No barrier was searched between that state and the gas or a path's start, so the desorption barrier is taken as the binding's size. A reaction's values are those of the site where its path was followed, and its product may lie lower at another. A table of the fastest reaction's rates takes each method's own fastest at each temperature. But on a layer each reaction's way in from the gas was followed too, and gives the top where it's the harder step. A layer's loss counts from the intact layer, with any co-reactant apart. It's that of one of the better-held molecules, so a weaker one may go sooner, and the last ones later. A method that has no value for it is given r²SCAN+rVV10's in the fates. Those and the uptakes are a freshly dosed layer's, before any co-reactant. A star marks what is bound to the surface, and ·H a molecule or ligand that has taken up a hydrogen.", "rates": {"about": "Rates are by transition-state theory, from each named method's energies on r²SCAN+rVV10's structures, with a value for each temperature. The spread is the range of the methods' logarithms. rev-vdW-DF2 and optB88-vdW are close kin, so their agreement shows little. Gases are ideal, with their translation, rigid rotation, symmetry number and spin. Calculated vibrations are r²SCAN+rVV10's harmonic ones, of the whole molecule and of the surface's light atoms that it engages. A small imaginary one counts as real, and any under 50 cm⁻¹ is raised to that. Estimated vibrations come from a rule of ours, which turns a gas's rigid motions into soft vibrations and is fitted to calculated ones, so their prefactors are only typical ones. On 919 calculated states, most of them outside that fit, it misses the free energy's thermal part by 12% on average (about 13-fold in a rate at 280 °C), and by far more with bulky ligands, so it's shifted to match a like calculated state where there is one. For a bulky precursor that is bonded or reacting on an insulator's layer, that shift instead comes from fits of ours to how tightly its structure is held, made on about 4,000 calculated states. With each face left out in turn, they miss those states' thermal part by 5% on average (about threefold in a rate at 250 °C). They're less sure in the most crowded states, and at a top that is no saddle. On a conductor's layer the same fits are used, and are less sure, since they were made on insulators. They're corrected there by half of their mean miss on the clean face, for that precursor or else for others. Every site is taken to cover 0.2 nm², to match the calculated one, to ignore its neighbours and to trap each molecule that strikes it while it's empty. Desorption follows from that by detailed balance. “At once” marks a constant over kT/h, about 10¹³ s⁻¹, where this theory fails and no spread is given. A reaction's rate is how fast an unreacted site is converted for good, if that were its only reaction. A product can fall back until its by-product leaves, or until a further step uses it up, which is assumed to take a second. Only the time that a site spends unreacted is counted, so a rate can exceed that step's. A layer's group that leaves as a molecule counts as lost only once it's in the gas. An H atom that splits off an arriving molecule on a metal is assumed not to return. The rate includes the wait for a molecule, so it can't exceed the collisions, and methods that all reach that limit may still differ on the barrier. Tunnelling, other conformers and a weakly bound molecule's free gliding are left out, so the spread isn't the whole error. These are single steps on an ideal face, and not rates of growth.", "celsius": [150, 250, 350], "pressures_Pa": {"precursor": 10, "inhibitor": 100, "co-reactant": 100}}, "surfaces": {"W(110)": {"is": "bare W(110)", "work_function_eV": {"r²SCAN+rVV10": 4.99}}, "Si₃N₄": {"is": "amorphous Si₃N₄ with 4.3 NH₂ and 4.3 NH per nm²", "note": "This is one patch of 1.2 nm² of one glass, whose sites differ from each other and from other patches'. Its top has tetrahedra that share an edge, which may be unusually reactive.", "slab's_band_edges_from_the_vacuum_eV": {"r²SCAN+rVV10": {"highest_filled": -4.53, "lowest_empty": -0.76}, "HSE06-D3(BJ)": {"highest_filled": -5.15, "lowest_empty": -0.75}}}}, "precursor_on_the_clean_surfaces": {"W(110)": {"cell": "1.48 nm², 84 atoms before the gas, 3×3 k-points and 540 eV", "whole_molecule": {"held_by": "4 bonds between its Hf and the face's W and 3 bonds between its O and the face's W", "shortest_distances_Å": {"its Hf to the face's W": 2.79, "its O to the face's W": 2.07}, "its_most_stretched_bond": "Hf–O, by 13%", "bader_charge_of_the_bound_molecule_e": -0.53, "binding_energy_eV": {"r²SCAN+rVV10": -4.01, "rev-vdW-DF2": -3.39, "optB88-vdW": -3.57, "spread": "0.62 eV (15%)"}, "vibrations": "calculated", "desorption": {"log10_prefactor_per_second_at_250_C": 23.0, "log10_rate_constant_per_second": {"r²SCAN+rVV10": [-24.8, -15.6, -9.5], "rev-vdW-DF2": [-17.4, -9.7, -4.5], "optB88-vdW": [-19.6, -11.4, -5.9], "spread": [7.4, 5.9, 5.0]}}}, "fastest_reaction_by_r²SCAN+rVV10_at_250_C": {"equation": "Hf(OiPr)₄ → C₁₂H₂₇HfO₄* + H*, by C–H scission", "sort": "scission of one of its C–H bonds", "lengths_at_its_top_Å": {"C–H, parting": 1.47}, "bader_charge_of_the_gas's_atoms_at_its_end_e": -1.52, "barrier_eV": {"r²SCAN+rVV10": 0.65, "rev-vdW-DF2": 0.62, "optB88-vdW": 0.7, "spread": "0.08 eV (12%)"}, "top_eV": {"r²SCAN+rVV10": -3.35, "rev-vdW-DF2": -2.77, "optB88-vdW": -2.87, "spread": "0.58 eV (17%)"}, "reaction_energy_eV": {"r²SCAN+rVV10": -4.68, "rev-vdW-DF2": -3.93, "optB88-vdW": -4.0, "spread": "0.75 eV (16%)"}, "vibrations": "calculated and estimated", "log10_prefactor_per_second_at_250_C": 12.7}, "log10_rate_of_the_fastest_reaction_per_site_per_second": {"r²SCAN+rVV10": [4.1, 4.1, 4.0], "rev-vdW-DF2": [4.1, 4.1, 4.0], "optB88-vdW": [4.1, 4.1, 4.0], "spread": [0.0, 0.0, 0.0]}, "other_reactions": [{"equation": "Hf(OiPr)₄ → Hf(OiPr)₃* + OiPr*", "doubts": ["Some of these results are doubtful; see the notes after them."], "r²SCAN+rVV10": {"reaction_energy_eV": -3.89}, "notes_on_the_results": {"doubts": ["At 250 °C its product mostly falls back.", "A path with a saddle 0.23 eV lower was passed over, for its poorer product or its other stages.", "Its reaction energy is that of a lower form of the product, to which no way was calculated."]}}]}, "Si₃N₄": {"cell": "2.33 nm², 210 atoms before the gas, 1×1 k-points and 540 eV", "whole_molecule": {"held_by": "1 bond between its O and the face's Si, 2 bonds between its Hf and the face's N and 1 hydrogen bond between its O and the face's H", "shortest_distances_Å": {"its O to the face's Si": 1.83, "its Hf to the face's N": 2.28, "its O to the face's H": 2.21}, "its_most_stretched_bond": "Hf–O, by 18%", "bader_charge_of_the_bound_molecule_e": -0.16, "binding_energy_eV": {"r²SCAN+rVV10": -2.09, "rev-vdW-DF2": -1.73, "optB88-vdW": -2.18, "HSE06-D3(BJ)": -2.15, "ωB97M-V": -2.31, "spread": "0.58 eV (28%)"}, "vibrations": "calculated", "desorption": {"log10_prefactor_per_second_at_250_C": 23.4, "log10_rate_constant_per_second": {"r²SCAN+rVV10": [-0.1, 4.4, 7.4], "rev-vdW-DF2": [4.2, 7.9, 10.4], "optB88-vdW": [-1.2, 3.6, 6.7], "HSE06-D3(BJ)": [-0.8, 3.9, 7.0], "ωB97M-V": [-2.8, 2.3, 5.7], "spread": [7.0, 5.6, 4.7]}}}, "fastest_reaction_by_r²SCAN+rVV10_at_250_C": {"equation": "N–H* + Hf(OiPr)₄ → N–Hf(OiPr)₃* + iPrOH", "sort": "exchange of its OiPr with the face's N–H", "lengths_at_its_top_Å": {"N–H, parting": 1.36, "H–O, forming": 1.16, "Hf–N, forming": 2.28}, "barrier_eV": {"r²SCAN+rVV10": 0.91, "rev-vdW-DF2": 0.85, "optB88-vdW": 0.91, "HSE06-D3(BJ)": 0.93, "ωB97M-V": 1.09, "spread": "0.24 eV (26%)"}, "top_eV": {"r²SCAN+rVV10": -1.19, "rev-vdW-DF2": -0.87, "optB88-vdW": -1.27, "HSE06-D3(BJ)": -1.22, "ωB97M-V": -1.22, "spread": "0.40 eV (34%)"}, "reaction_energy_with_the_by_product_in_the_gas_eV": {"r²SCAN+rVV10": -0.59, "rev-vdW-DF2": -0.42, "optB88-vdW": -0.68, "HSE06-D3(BJ)": -0.76, "ωB97M-V": -0.69, "spread": "0.34 eV (58%)"}, "desorption_barrier_of_the_by_product_eV": {"r²SCAN+rVV10": 0.69, "rev-vdW-DF2": 0.52, "optB88-vdW": 0.68, "HSE06-D3(BJ)": 0.57, "ωB97M-V": 0.71, "spread": "0.19 eV (28%)"}, "vibrations": "calculated", "log10_prefactor_per_second_at_250_C": 13.4}, "log10_rate_of_the_fastest_reaction_per_site_per_second": {"r²SCAN+rVV10": [3.1, 4.0, 3.5], "rev-vdW-DF2": [3.9, 2.5, 1.1], "optB88-vdW": [3.1, 4.0, 3.8], "HSE06-D3(BJ)": [3.6, 4.0, 3.6], "ωB97M-V": [1.5, 3.7, 3.6], "spread": [2.4, 1.5, 2.7]}}}, "inhibitor_on_the_clean_surfaces": {"W(110)": {"cell": "1.13 nm², 64 atoms before the gas, 3×3 k-points and 510 eV", "whole_molecule": {"held_by": "2 bonds between its N and the face's W", "shortest_distances_Å": {"its N to the face's W": 2.38}, "its_most_stretched_bond": "Si–N, by 5%", "bader_charge_of_the_bound_molecule_e": -0.11, "binding_energy_eV": {"r²SCAN+rVV10": -1.95, "rev-vdW-DF2": -1.6, "optB88-vdW": -1.61, "spread": "0.35 eV (18%)"}, "vibrations": "calculated", "desorption": {"log10_prefactor_per_second_at_250_C": 20.9, "log10_rate_constant_per_second": {"r²SCAN+rVV10": [-1.4, 2.9, 5.7], "rev-vdW-DF2": [2.7, 6.2, 8.5], "optB88-vdW": [2.5, 6.1, 8.4], "spread": [4.1, 3.3, 2.8]}}}, "fastest_reaction_by_r²SCAN+rVV10_at_250_C": {"equation": "SiMe₂(NMe₂)₂ → C₆H₁₇N₂Si* + H*, by C–H scission", "sort": "scission of one of its C–H bonds", "lengths_at_its_top_Å": {"C–H, parting": 1.41}, "bader_charge_of_the_gas's_atoms_at_its_end_e": -0.96, "barrier_eV": {"r²SCAN+rVV10": 0.21, "rev-vdW-DF2": 0.23, "optB88-vdW": 0.34, "spread": "0.13 eV (62%)"}, "top_eV": {"r²SCAN+rVV10": -1.74, "rev-vdW-DF2": -1.37, "optB88-vdW": -1.27, "spread": "0.47 eV (27%)"}, "vibrations": "calculated and estimated", "log10_prefactor_per_second_at_250_C": 12.4}, "log10_rate_of_the_fastest_reaction_per_site_per_second": {"r²SCAN+rVV10": [5.3, 5.3, 5.2], "rev-vdW-DF2": [5.3, 5.3, 5.2], "optB88-vdW": [5.3, 5.3, 5.2], "spread": [0.0, 0.0, 0.0]}, "other_reactions": [{"equation": "SiMe₂(NMe₂)₂ → SiMe₂(NMe₂)* + NMe₂*", "doubts": ["Some of these results are doubtful; see the notes after them."], "notes_on_the_results": {"doubts": ["On its path the molecule comes near its periodic image, so the values include that contact.", "Its reaction energy is that of a lower form of the product, to which no way was calculated."]}}]}, "Si₃N₄": {"cell": "1.16 nm², 105 atoms before the gas, 1×1 k-points and 510 eV", "whole_molecule": {"held_by": "1 hydrogen bond between its N and the face's H", "shortest_distances_Å": {"its N to the face's H": 2.31}, "bader_charge_of_the_bound_molecule_e": 0.0, "binding_energy_eV": {"r²SCAN+rVV10": -0.75, "rev-vdW-DF2": -0.66, "optB88-vdW": -0.92, "HSE06-D3(BJ)": -0.81, "ωB97M-V": -0.87, "spread": "0.26 eV (35%)"}, "vibrations": "calculated", "desorption": {"log10_prefactor_per_second_at_250_C": 18.2, "log10_rate_constant_per_second": {"r²SCAN+rVV10": [10.6, 12.0, 13.0], "rev-vdW-DF2": [11.7, 12.9, "at once"], "optB88-vdW": [8.6, 10.4, 11.7], "HSE06-D3(BJ)": [9.9, 11.5, 12.5], "ωB97M-V": [9.2, 11.0, 12.1], "spread": [3.1, 2.5, null]}}}, "fastest_reaction_by_r²SCAN+rVV10_at_250_C": {"equation": "N–H* + SiMe₂(NMe₂)₂ → N–SiMe₂(NMe₂)* + HNMe₂", "sort": "exchange of its NMe₂ with the face's N–H", "lengths_at_its_top_Å": {"N–H, parting": 1.69, "H–N, forming": 1.07, "Si–N, forming": 2.45}, "barrier_eV": {"r²SCAN+rVV10": 1.43, "rev-vdW-DF2": 1.38, "optB88-vdW": 1.43, "HSE06-D3(BJ)": 1.43, "ωB97M-V": 1.49, "spread": "0.11 eV (8%)"}, "top_eV": {"r²SCAN+rVV10": 0.68, "rev-vdW-DF2": 0.72, "optB88-vdW": 0.5, "HSE06-D3(BJ)": 0.61, "ωB97M-V": 0.62, "spread": "0.22 eV (32%)"}, "reaction_energy_with_the_by_product_in_the_gas_eV": {"r²SCAN+rVV10": -0.47, "rev-vdW-DF2": -0.41, "optB88-vdW": -0.56, "HSE06-D3(BJ)": -0.62, "ωB97M-V": -0.55, "spread": "0.21 eV (45%)"}, "desorption_barrier_of_the_by_product_eV": {"r²SCAN+rVV10": 0.43, "rev-vdW-DF2": 0.41, "optB88-vdW": 0.52, "HSE06-D3(BJ)": 0.48, "ωB97M-V": 0.45, "spread": "0.11 eV (26%)"}, "vibrations": "calculated", "log10_prefactor_per_second_at_250_C": 11.3}, "log10_rate_of_the_fastest_reaction_per_site_per_second": {"r²SCAN+rVV10": [-10.9, -9.2, -8.0], "rev-vdW-DF2": [-11.4, -9.6, -8.3], "optB88-vdW": [-8.8, -7.5, -6.6], "HSE06-D3(BJ)": [-10.1, -8.6, -7.5], "ωB97M-V": [-10.3, -8.7, -7.6], "spread": [2.6, 2.1, 1.7]}}}, "inhibitor_layers": {"W(110)": {"form": "a layer of SiC₄H₁₂N and C₂H₆N from SiMe₂(NMe₂)₂, held by Si–W and N–W bonds (SiMe₂(NMe₂)₂ → SiC₄H₁₂N* + C₂H₆N*)", "molecules_in_the_cell": 2, "molecules_per_nm2": 1.3, "height_Å": 4.6, "bonds_to_the_face_of_its_largest_fragment": {"Si–W": {"for_each_molecule": 2.0, "mean_Å": 2.73}, "N–W": {"for_each_molecule": 1.0, "mean_Å": 2.28}}, "share_of_the_face_hidden_from_above": 0.83, "widest_opening_from_above_Å": 2.0, "widest_opening_with_one_missing_Å": 6.2, "energy_of_adding_the_first_eV": {"r²SCAN+rVV10": -3.34, "rev-vdW-DF2": -3.0, "optB88-vdW": -2.93, "spread": "0.41 eV (12%)"}, "loss_by_heat": {"equation": "C₄H₁₂NSi* → CH₃* + C₃H₉NSi*", "doubts": ["Only the scission of one of each molecule's Si–C bonds was searched. Its other bonds may part far sooner.", "Some of these results are doubtful; see the notes after them."], "top_eV": {"r²SCAN+rVV10": 0.74, "rev-vdW-DF2": 0.73, "optB88-vdW": 0.76, "spread": "0.03 eV (4%)"}, "reaction_energy_eV": {"r²SCAN+rVV10": 0.48, "rev-vdW-DF2": 0.46, "optB88-vdW": 0.49, "spread": "0.03 eV (6%)"}, "vibrations": "calculated and estimated", "log10_rate_of_crossing_its_top_per_molecule_per_second": {"r²SCAN+rVV10": [4.2, 5.9, 7.0], "rev-vdW-DF2": [4.4, 6.0, 7.1], "optB88-vdW": [4.0, 5.7, 6.9], "spread": [0.4, 0.3, 0.2]}, "notes_on_the_results": {"doubts": ["By r²SCAN+rVV10 at 250 °C its product mostly falls back, so its rate of crossing is an upper limit on its decomposing by this path.", "In C₄H₁₂NSi* → CH₃* + C₃H₉NSi* nothing was followed to the gas. Its products lie where the path ended, which may be far above their lowest places. So the molecule may decompose nearly as fast as it crosses that top."]}}, "loss_by_H₂O": {"equation": "C₄H₁₂NSi* + H₂O → C₄H₁₃NOSi + H*", "doubts": ["Some of these results are doubtful; see the notes after them."], "top_eV": {"r²SCAN+rVV10": -0.08, "rev-vdW-DF2": 0.04, "optB88-vdW": 0.07, "spread": "0.15 eV"}, "reaction_energy_with_the_by_product_in_the_gas_eV": {"r²SCAN+rVV10": 0.48, "rev-vdW-DF2": 0.45, "optB88-vdW": 0.45, "spread": "0.03 eV (6%)"}, "vibrations": "calculated", "log10_rate_per_molecule_per_second": {"r²SCAN+rVV10": [-5.7, -0.9, 2.3], "rev-vdW-DF2": [-2.1, 1.9, 2.4], "optB88-vdW": [-2.4, 1.7, 2.1], "spread": [3.6, 2.8, 0.3]}, "notes_on_the_results": {"doubts": ["Its path passes through a minimum at -1.71 eV in r²SCAN+rVV10, and its rate includes the wait there, with another state's vibrations standing in for that minimum's.", "The layer is crowded, in that its weakest molecule gains 0.4 eV less than a lone one in r²SCAN+rVV10. Any one molecule's loss can relieve that, so a fast loss may only thin the layer."]}}}, "Si₃N₄": {"no_layer": "No layer was built, since by r²SCAN+rVV10 the whole molecule leaves within a second even at 100 °C, and no reaction that was found would leave a lasting product within an hour at 1 kPa and up to 400 °C."}}, "precursor_on_a_full_layer": {"W(110)": {"note": "These take the layer as given, though r²SCAN+rVV10 doesn't show it to stay at 150 or 250 or 350 °C.", "cell": "1.48 nm², with 138 atoms in the slab and its layer, 2×2 k-points and a cutoff of 540 eV", "whole_molecule": {"held_by": "no bond or hydrogen bond, going by distances", "shortest_distances_Å": {"its H to an inhibitor's H": 2.17}, "height_of_its_Hf_above_the_undisturbed_layer's_highest_heavy_atom_Å": 2.9, "bader_charge_of_the_bound_molecule_e": -0.02, "binding_energy_eV": {"r²SCAN+rVV10": -0.97, "rev-vdW-DF2": -0.82, "optB88-vdW": -1.21, "spread": "0.39 eV (40%)"}, "vibrations": "estimated", "desorption": {"log10_prefactor_per_second_at_250_C": 19.9, "log10_rate_constant_per_second": {"r²SCAN+rVV10": [9.6, 11.6, 12.9], "rev-vdW-DF2": [11.4, "at once", "at once"], "optB88-vdW": [6.8, 9.3, 11.0], "spread": [4.6, null, null]}}}, "fastest_reaction_by_r²SCAN+rVV10_at_250_C": {"equation": "Hf(OiPr)₄ → C₁₂H₂₇HfO₄* + H*, by C–H scission", "doubts": ["Some of these results are doubtful; see the notes after them."], "sort": "scission of one of its C–H bonds", "lengths_at_its_top_Å": {"C–H, parting": 1.52}, "barrier_eV": {"r²SCAN+rVV10": 1.42, "rev-vdW-DF2": 1.51, "optB88-vdW": 1.56, "spread": "0.14 eV (10%)"}, "top_eV": {"r²SCAN+rVV10": 0.45, "rev-vdW-DF2": 0.69, "optB88-vdW": 0.35, "spread": "0.34 eV (76%)"}, "reaction_energy_eV": {"r²SCAN+rVV10": -0.57, "rev-vdW-DF2": -0.23, "optB88-vdW": -0.61, "spread": "0.38 eV (67%)"}, "vibrations": "estimated", "log10_prefactor_per_second_at_250_C": 10.5, "notes_on_the_results": {"doubts": ["By r²SCAN+rVV10 at 250 °C its H could return within a second, so its rate holds only if that H is carried off.", "Its saddle wasn't followed down to the reactants and the products.", "The search moved inhibitors by up to 2.7 Å across the face, and the energies include that. No barrier to those moves was calculated, so the layer may block more than this shows."]}}, "log10_rate_of_the_fastest_reaction_per_site_per_second": {"r²SCAN+rVV10": [-9.8, -9.0, -8.4], "rev-vdW-DF2": [-12.6, -11.3, -10.4], "optB88-vdW": [-8.6, -8.0, -7.6], "spread": [4.0, 3.3, 2.8]}}}, "precursor_on_a_layer_with_one_molecule_missing": {"W(110)": {"note": "These take the layer as given, though r²SCAN+rVV10 doesn't show it to stay at 150 or 250 or 350 °C.", "cell": "1.48 nm², with 111 atoms in the slab and its layer, 2×2 k-points and a cutoff of 540 eV", "not_searched": ["No further reaction was searched, since in the learned potential the precursor reacts freely with the face itself."], "whole_molecule": {"held_by": "bonding of its O to the face's W and bonding of its Hf to the face's W", "shortest_distances_Å": {"its Hf to the face's W": 3.16, "its O to the face's W": 2.13}, "height_of_its_Hf_above_the_undisturbed_layer's_highest_heavy_atom_Å": -0.7, "bader_charge_of_the_bound_molecule_e": -0.28, "binding_energy_eV": {"r²SCAN+rVV10": -2.95, "rev-vdW-DF2": -2.41, "optB88-vdW": -2.77, "spread": "0.54 eV (18%)"}, "vibrations": "estimated", "desorption": {"log10_prefactor_per_second_at_250_C": 23.1, "log10_rate_constant_per_second": {"r²SCAN+rVV10": [-11.3, -4.7, -0.3], "rev-vdW-DF2": [-4.9, 0.5, 4.1], "optB88-vdW": [-9.1, -2.9, 1.2], "spread": [6.4, 5.2, 4.4]}}}, "fastest_reaction_by_r²SCAN+rVV10_at_250_C": {"equation": "Hf(OiPr)₄ → Hf(OiPr)₃* + OiPr*", "doubts": ["Some of these results are doubtful; see the notes after them."], "sort": "scission of its Hf–OiPr bond", "lengths_at_its_top_Å": {"Hf–O, parting": 2.52}, "barrier_eV": {"r²SCAN+rVV10": 0.36, "rev-vdW-DF2": 0.39, "optB88-vdW": 0.39, "spread": "0.03 eV (8%)"}, "top_eV": {"r²SCAN+rVV10": -2.59, "rev-vdW-DF2": -2.02, "optB88-vdW": -2.37, "spread": "0.57 eV (22%)"}, "reaction_energy_eV": {"r²SCAN+rVV10": -2.77, "rev-vdW-DF2": -2.19, "optB88-vdW": -2.52, "spread": "0.58 eV (21%)"}, "vibrations": "estimated", "log10_prefactor_per_second_at_250_C": 11.8, "notes_on_the_results": {"doubts": ["By r²SCAN+rVV10 at 250 °C its product mostly falls back, so its rate rests on the assumed further step, and would be higher if that is quicker, as when its parts move apart on the metal or one of them desorbs."]}}, "log10_rate_of_the_fastest_reaction_per_site_per_second": {"r²SCAN+rVV10": [-2.5, -2.1, -1.8], "rev-vdW-DF2": [-2.9, -2.4, -2.4], "optB88-vdW": [-3.2, -2.7, -2.3], "spread": [0.7, 0.6, 0.6]}}}, "comparison": {"about": "These are calculated steps on ideal slabs, and no forecast of whether or where a film grows, even where the methods agree. A rule that we built on such steps called 22 of 50 published cases of selective deposition rightly (44%), where always saying “no selectivity” gets 25. What follows comes from the same states as the rates above. The precursor's uptake is how often an empty site gains it for at least a second. Where the bound molecule stays that long, every collision is assumed to count, less any that a calculated saddle before that state turns back. Otherwise it's the collisions times the chance of its likeliest reaction that leaves its central atom there. It has a range where a product can fall back or carry that atom off, or where the whole molecule, if it ignored its neighbours, would fill most sites but leaves within a second, as the further step that uses that state up takes a second or no time. Where r²SCAN+rVV10 has a by-product leave within that second, its calculated exit is the further step, and gives no range. By our own criterion the inhibitor stays where a lone molecule takes the layer's form within 100 s at 100 Pa, and then can't return to the gas within a second. A form that loses an H to a metal, or an acidic one to a bare metallic nitride's N or a metal's adsorbed O (whose hop to the metal is assumed), stays instead unless it's over 0.2 eV uphill in free energy, with that H adsorbed or gone as H₂ at 0.1 Pa, and always where we lack the H's energy. The layer is then taken to be complete, unless heat removes one of its molecules, or takes one over the top of a scission on a metal (other than a β hydrogen's), within a second, which may only thin it, and the precursor then has no rate. Nor has it where a form that wouldn't last crosses such a top, or loses one of two fragments other than H, sooner than it returns to the gas. Otherwise, where no form stays the surface is taken to be clean, though a few molecules may still break there, and where only another form does, whose layer wasn't calculated, the precursor has no rate. A layer is full by our own cut-off on what a further molecule gains, and a missing molecule's site is as it was before the inhibitor came. Further bonds, cross-links and reactions of a molecule's leftover ligands are left out, and only a few sorts of loss were searched. A form that has given off a by-product is assumed not to return, though on a hydroxylated oxide it might, by taking a neighbouring OH's proton.", "the_inhibitor's_fate": {"W(110)": {"note": "These leave out a possible way of decomposing, which wasn't searched.", "r²SCAN+rVV10": ["thins or decomposes", "thins or decomposes", "thins or decomposes"], "rev-vdW-DF2": ["thins or decomposes", "thins or decomposes", "thins or decomposes"], "optB88-vdW": ["thins or decomposes", "thins or decomposes", "thins or decomposes"]}, "Si₃N₄": {"r²SCAN+rVV10": ["reacts too slowly to stay", "reacts too slowly to stay", "reacts too slowly to stay"], "rev-vdW-DF2": ["reacts too slowly to stay", "reacts too slowly to stay", "reacts too slowly to stay"], "optB88-vdW": ["reacts too slowly to stay", "reacts too slowly to stay", "reacts too slowly to stay"], "HSE06-D3(BJ)": ["reacts too slowly to stay", "reacts too slowly to stay", "reacts too slowly to stay"], "ωB97M-V": ["reacts too slowly to stay", "reacts too slowly to stay", "reacts too slowly to stay"]}}, "log10_of_the_precursor's_uptake_on_W(110)_over_that_on_Si₃N₄": {"without the inhibitor": {"r²SCAN+rVV10": [0.0, 0.0, 0.5], "rev-vdW-DF2": [0.1, 1.6, 2.9], "optB88-vdW": [0.0, 0.0, 0.2], "spread": [0.1, 1.6, 2.7]}}, "at_250_C": {"the inhibitor": "By r²SCAN+rVV10, on W(110) the inhibitor thins or decomposes, and on Si₃N₄ it reacts too slowly to stay. On W(110) heat breaks up a better-held molecule of the layer in very roughly 10^-6 s (C₄H₁₂NSi* → CH₃* + C₃H₉NSi*, +0.5 eV), though its fragments may rejoin. What that leaves can differ from the calculated gap. On W(110) H₂O removes a better-held molecule of the layer in about 10^1 s (C₄H₁₂NSi* + H₂O → C₄H₁₃NOSi + H*, +0.5 eV), which may only thin it, as it's crowded. What that leaves can differ from the calculated gap.", "without the inhibitor": "By r²SCAN+rVV10, on W(110) the precursor binds by 4.0 eV and stays, and is assumed to be taken up at every collision, which is an upper limit, as any barrier on its way in is left out. On Si₃N₄ the precursor is taken up by reacting (N–H* + Hf(OiPr)₄ → N–Hf(OiPr)₃* + iPrOH), at about 10^4 s⁻¹. Its calculated uptake is within tenfold on the two by r²SCAN+rVV10 and optB88-vdW, but at least tenfold faster on W(110) by rev-vdW-DF2. It's over 1 s⁻¹ on both by all 3 methods."}}, "run_times": {"about": "Measured hours of all the calculations that this pair draws on, most of which other records share. A card is a GPU.", "programs": ["dft", "dft", "PET-MAD-S 1.6.0", "dft-python", "simple-dftd3 1.7"], "r²SCAN+rVV10": {"core_hours": 2466.94}, "rev-vdW-DF2": {"core_hours": 192.97}, "optB88-vdW": {"core_hours": 184.86}, "HSE06-D3(BJ)": {"core_hours": 19.47, "card_hours": 0.04}, "ωB97M-V": {"core_hours": 115.86, "card_hours": 0.07}, "searches, and other runs": {"core_hours": 503.64, "card_hours": 0.21}}}